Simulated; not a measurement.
{"step": "SiI4* → SiI3* + I*", "face": "CoSi₂(111)", "about": "Part of a network of reactions for the thermal atomic layer deposition of CoSi2 on itself. The slab was cut from the crystal at rev-vdW-DF2's lattice (a = 5.349 Å), and is 10.7 Å thick, with its lowest 50% of atoms held and Si outermost. In rev-vdW-DF2 it had the lowest surface energy of 18 endings of 9 low-index faces that aren't polar, each in its smallest cell, at chemical potentials midway between those of the film's equilibria with its two neighbouring solids. In rev-vdW-DF2's tests of this slab with Cl, CO and an adatom, a finer k-mesh than the energies' moved an energy of adsorption by up to 0.02 eV (1.6%), a wider cell (where the site was the same) by 0.01 eV (1.2%), and more held layers by 0.09 eV (7.5%), where the percentages are of those energies' mean size.", "method": "Plane-wave PAW DFT in our DFT code. rev-vdW-DF2 made the structures and vibrations, from starts that learned potentials proposed, and r²SCAN+rVV10, optB88-vdW and RPBE are single points on those structures. optB88-vdW is close kin to rev-vdW-DF2, so their agreement shows little, and RPBE has no dispersion, so it binds large fragments too weakly. A star marks what is adsorbed. Each fragment is alone in its cell on a clean face, where a film that grows is crowded and rough. Energies are electronic, with no zero-point energy unless they say so. The slab is Co36Si72, with its lowest 54 atoms held, in a cell of 1.12 nm² by 30 Å, with a dipole correction. Its k-mesh is 2×2 shifted for structures and 3×3 shifted for energies, which are extrapolated from a Gaussian smearing of 0.2 eV. Each energy had a search for lower electronic states. rev-vdW-DF2's also tested for a magnet, and the other methods have spin only where it found one. Wavenumbers are with the slab held still, so by the reduced mass the stretch of a bond to one of its atoms is too low, by up to about half where that atom is much the lighter. Reactants and products are each at their lowest found, and apart, from runs that aren't among those timed here. For a metal complex that any cycle doses, a whole silane, H2, O2, O3 and N2O, that is only among the forms in which it lands from the gas. Free molecules and solids were relaxed in rev-vdW-DF2 too, in cells and meshes of their own, and each method has one cutoff for them and the slab. Atoms count as bonded within 1.22 times the sum of their covalent radii plus 0.1 Å, and hollows of different stacking aren't told apart.", "search": "The learned potential PET-MAD began 18 scans and 40 guesses with the bonds half made, and refined the lowest, which it also tried at 24 other places. Another learned potential climbed from 32 copies of the lowest tops. DFT tried 4 of the lowest paths, and a lower one may exist. Moves between sites and conformers are taken to be faster than the step. One calculator jumped between all these structures, which is the likely cause of any warning on its trajectory's energy.", "known_errors": ["Against 15 barriers of small molecules on Ru, Rh, Ir and NiAl, derived from measurements (three are those of functionals that match molecular beams, one of them RPBE), the mean absolute error was 0.41 eV (46% of the mean size) in rev-vdW-DF2, 0.50 (55%) in r²SCAN+rVV10, 0.35 (39%) in optB88-vdW and 0.16 (18%) in RPBE. On average rev-vdW-DF2 put the 7 from the gas 0.56 eV (77%) too low, the 5 splittings on the surface 0.29 eV (31%) too low and the 3 recombinations 0.28 eV (22%) too high. In rev-vdW-DF2, 29 differences between them of over 0.2 eV (0.87 on average) were 58% off, and 86% had the right sign. So rev-vdW-DF2 missed our pass mark (0.2 eV and 25%, with differences under 50% off and 85% right in sign). RPBE met it. Trends between faces are barely tested. No measured case had a halogen, a precursor or a large ligand, or was on Mo or a silicide.", "A random 162 steps were searched again on PET-MAD alone, about three times as hard and from another seed. In rev-vdW-DF2 its top was over 0.1 eV lower (about 14% of a typical barrier) in 24, and that much higher in 11. Only 10 of the lower ones were converged saddles that lead to the products, and those were at most 0.5 eV lower.", "As a test of the program alone, VASP made r²SCAN+rVV10 single points on the same structures for 1099 steps of smaller fragments without spin. Its barriers differed from our DFT code's by a mean 0.004 eV (0.6% of their mean size), and by at most 0.03."], "outcome": "The top is a saddle that was converged on DFT's forces, with a negative curvature along its mode. DFT relaxations from its two sides gave the structures before and after it. Those could stop at 0.05 eV/Å, so either may be a shelf and no true minimum.", "top_above_the_reactants_eV": {"rev-vdW-DF2": 0.17, "r²SCAN+rVV10": 0.25, "optB88-vdW": 0.24, "RPBE": 0.37, "range": "0.20 eV, 78% of their mean size (0.08 eV without RPBE)"}, "top_above_the_free_molecule_eV": {"rev-vdW-DF2": -0.56, "r²SCAN+rVV10": -0.46, "optB88-vdW": -0.62, "RPBE": 0.69, "range": "1.31 eV, 225% of their mean size (0.16 eV without RPBE)", "signs": "differ, but only by RPBE's"}, "reaction_energy_eV": {"rev-vdW-DF2": -1.52, "r²SCAN+rVV10": -1.77, "optB88-vdW": -1.31, "RPBE": -1.09, "range": "0.68 eV, 48% of their mean size (0.46 eV without RPBE)", "signs": "agree"}, "rates": {"about": "By transition-state theory, at kT/h over the highest in free energy of the top and the two sides, with no tunnelling, diffusion or count of equivalent paths. Where two fragments meet, a constant is per site, and is to be multiplied by both coverages. The adsorbate's atoms vibrate harmonically on a rigid slab, with imaginary modes and those under 50 cm⁻¹ raised to that, which understates the entropy of what is loosely bound.", "°C": [200, 300, 400], "forward": {"rev-vdW-DF2_zero_point_change_to_the_top_eV": -0.02, "rev-vdW-DF2_prefactor_over_the_top_at_300_°C_per_s": "6.9e+12", "log10_rate_constant_per_s": {"rev-vdW-DF2": [11.2, 11.5, 11.8], "r²SCAN+rVV10": [10.4, 10.8, 11.1], "optB88-vdW": [10.5, 10.9, 11.3], "RPBE": [9.2, 9.8, 10.3], "range": [2.0, 1.7, 1.5], "range_without_RPBE": [0.8, 0.7, 0.7]}}, "backward": {"rev-vdW-DF2_zero_point_change_to_the_top_eV": -0.01, "rev-vdW-DF2_prefactor_over_the_top_at_300_°C_per_s": "4.6e+12", "log10_rate_constant_per_s": {"rev-vdW-DF2": [-5.2, -2.1, 0.1], "r²SCAN+rVV10": [-8.8, -5.0, -2.4], "optB88-vdW": [-3.7, -0.8, 1.2], "RPBE": [-2.8, -0.1, 1.8], "range": [6.0, 4.9, 4.2], "range_without_RPBE": [5.1, 4.2, 3.6]}}, "from_the_gas": {"about": "Of an ideal gas that is trapped at every collision, and then either leaves or takes this step, on 15 sites a nm².", "collisions_per_site_and_s_at_10_Pa": [3500.0, 3200.0, 2900.0], "log10_chance_per_collision": {"rev-vdW-DF2": [0.0, -0.2, -0.4], "r²SCAN+rVV10": [-0.2, -0.6, -1.0], "optB88-vdW": [0.0, 0.0, -0.2], "RPBE": [-12.1, -10.6, -9.5], "range": [12.1, 10.6, 9.3], "range_without_RPBE": [0.2, 0.6, 0.8]}}}, "in_rev-vdW-DF2": {"apart": {"SiI4*": "no bond to the slab", "I*": "I to 1 Co and 1 Si", "SiI3*": "I to 1 Si (×3); Si to 1 Co and 3 Si"}, "along_the_path": {"before": {"eV_against_the_top_on_the_structures_mesh": -0.17, "parting_Si2–I5_Å": 2.47, "bonded": "no bond to the slab"}, "top": {"eV_against_the_top_on_the_structures_mesh": 0.0, "parting_Si2–I5_Å": 2.8, "bonded": "I to 1 Si; I to 1 Co and 1 Si"}, "after": {"eV_against_the_top_on_the_structures_mesh": -1.07, "parting_Si2–I5_Å": 3.57, "bonded": "I to 1 Si; Si to 1 Si; I to 1 Co and 1 Si"}}, "at_the_top": {"bonds_to_the_slab_Å": {"I3–Si(s)": [3.0], "I5–Si(s)": [2.74], "I5–Co(s)": [3.01]}, "own_bonds_Å": {"I1–Si2": 2.53, "Si2–I3": 2.59, "Si2–I4": 2.5, "Si2–I5": 2.8}, "bader_charge_e": -0.23, "bader_charges_e": {"I1": -0.35, "Si2": 0.99, "I3": -0.31, "I4": -0.37, "I5": -0.2}, "work_function_eV": {"clean": 5.15, "with_it": 5.02}, "d_band_centre_of_the_bonded_atoms_when_clean_eV": -1.26, "largest_move_of_a_slab_atom_Å": 0.09, "wavenumbers_cm-1": "31i 13 14 19 31 33 41 53 61 67 76 97 255 299 351", "structure_Å": "I1 0.00 0.00 3.04; Si2 2.39 0.23 3.84; I3 3.56 -1.90 2.95; I4 2.52 0.14 6.33; I5 3.49 2.25 2.24; Si(s) 4.00 -1.49 0.01; Co(s) 4.04 2.89 -0.65; Si(s) 2.08 1.74 -0.05"}}, "notes": ["SiI4* is taken as it lands from the gas, with no full bond from its Si to the slab. A form with one may be much lower, and may be the one in which it lands on another face.", "In RPBE the reactant lies above the free molecule at this structure, so that method's rates here mean little."], "run_times": ["a search for a fragment's poses with the learned potential PET-MAD (113 atoms): 828 s on 16 vCPUs (AMD EPYC).", "a search for a step's saddles with the learned potential PET-MAD (113 atoms): 1,230 s on 16 vCPUs (AMD EPYC).", "rev-vdW-DF2 search for a saddle and its ends in our DFT code, with the learned potential PET-MAD choosing the steps, 2 runs (113 atoms): 748 to 1,254 s each on 16 vCPUs (AMD EPYC).", "rev-vdW-DF2 relaxation of a slab in our DFT code (108 atoms): 32 s on 16 vCPUs (AMD EPYC).", "rev-vdW-DF2 single point on a slab in our DFT code, with a search for lower electronic states, 3 runs (108 to 113 atoms): 27 to 418 s each on 16 vCPUs (AMD EPYC).", "r²SCAN+rVV10 single point on a slab in our DFT code, with a search for lower electronic states, 2 runs (108 to 113 atoms): 159 to 265 s each on 16 vCPUs (AMD EPYC).", "optB88-vdW single point on a slab in our DFT code, with a search for lower electronic states, 2 runs (108 to 113 atoms): 43 to 93 s each on 16 vCPUs (AMD EPYC).", "RPBE single point on a slab in our DFT code, with a search for lower electronic states, 2 runs (108 to 113 atoms): 38 to 41 s each on 16 vCPUs (AMD EPYC).", "searches for saddles and their ends with a learned potential, and not DFT (113 atoms): 23 s on one shared H100.", "rev-vdW-DF2 force constants of an adsorbate by finite differences in our DFT code (113 atoms): 676 s on 16 vCPUs (AMD EPYC)."]}